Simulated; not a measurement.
{"material": "amorphous Sn₄₁Al₂₆In₁₈Zn₁₅ oxide", "nominal_atomic_percent": {"Al": 9.89, "In": 6.84, "O": 61.98, "Sn": 15.59, "Zn": 5.7}, "how_its_cells_were_made": "The learned potential PET-MAD-S 1.6 cooled 6 melts of about 100 atoms (starting temperature 3400 to 3900 K) at 75 to 87 K/ps, with its pressure corrected to DFT's, to 45% of their starting temperature, and then to 300 K in a few ps. VASP, in r²SCAN+rVV10 without spin, then relaxed each glass's atoms and volume at 0 K. Springs kept the hot anions from pairing. So fast a quench leaves more disorder than a real glass has, and the composition may really crystallise or unmix.", "cell": "Number 5 of 6. One cell's values scatter about the glass's.", "atoms_in_the_cell": {"Al": 11, "In": 7, "O": 64, "Sn": 16, "Zn": 5}, "structure": {"method": "A learned potential's quench, last relaxed in r²SCAN+rVV10 by our DFT code.", "cubic_cell_side_angstrom": 10.808, "positions_angstrom": {"Al": [[6.34, 7.12, 1.88], [7.57, 10.71, 9.19], [5.82, 1.3, 3.51], [7.18, 10.42, 1.25], [3.98, 10.76, 5.45], [3.24, 7.69, 5.49], [1.52, 10.47, 3.52], [10.01, 8.83, 3.38], [7.69, 3.76, 4.6], [8.07, 2.95, 1.73], [2.2, 6.55, 3.02]], "In": [[4.69, 9.35, 10.35], [7.95, 5.97, 7.14], [0.83, 0.6, 6.69], [3.19, 1.25, 1.41], [0.25, 5.75, 8.99], [9.6, 2.74, 9.12], [5.48, 8.14, 7.43]], "O": [[10.73, 9.59, 0.62], [1.87, 6.46, 4.82], [2.2, 5.69, 9.82], [8.38, 3.57, 10.75], [9.24, 2.95, 5.13], [4.28, 9.13, 5.93], [9.94, 5.65, 5.16], [9.64, 7.53, 2.28], [1.67, 10.79, 8.57], [8.06, 1.41, 8.44], [2.19, 3.16, 1.25], [4.19, 10.14, 8.52], [9.35, 4.57, 7.87], [8.27, 4.33, 2.94], [8.33, 0.14, 5.57], [3.44, 7.75, 3.67], [1.19, 3.47, 4.73], [6.29, 4.59, 8.48], [7.42, 2.09, 3.51], [3.28, 3.31, 8.15], [10.43, 1.02, 10.13], [7.1, 7.24, 8.72], [1.29, 0.73, 2.14], [0.07, 2.37, 7.35], [1.01, 8.18, 9.55], [5.34, 1.75, 7.82], [2.22, 7.21, 1.35], [2.97, 4.88, 3.05], [1.85, 8.31, 6.54], [8.77, 9.47, 9.63], [4.88, 7.8, 1.05], [0.54, 5.58, 2.49], [0.48, 3.77, 9.83], [5.7, 5.7, 2.82], [3.35, 1.84, 10.25], [2.9, 0.92, 6.4], [3.27, 10.53, 3.83], [6.84, 2.95, 6.05], [4.43, 4.67, 0.18], [4.32, 3.83, 5.39], [9.86, 6.66, 10.51], [9.36, 10.43, 2.91], [6.39, 10.57, 10.46], [8.23, 1.06, 1.12], [1.05, 5.4, 7.06], [5.54, 0.7, 5.14], [4.51, 6.61, 6.17], [7.43, 8.63, 1.14], [0.94, 8.87, 3.18], [3.59, 10.06, 1.16], [6.16, 8.11, 3.39], [7.17, 5.28, 5.35], [9.68, 7.37, 7.47], [10.15, 10.12, 7.46], [10.06, 2.42, 2.42], [6.29, 3.25, 1.29], [9.86, 8.49, 5.07], [7.08, 6.16, 0.51], [4.16, 7.7, 9.11], [6.97, 10.01, 7.64], [5.93, 10.69, 2.47], [7.18, 7.82, 6.14], [0.41, 0.48, 4.67], [4.44, 2.24, 2.85]], "Sn": [[10.8, 9.93, 9.38], [0.31, 7.08, 6.02], [2.49, 3.75, 10.03], [10.26, 0.67, 1.26], [10.6, 3.99, 6.22], [9.34, 1.21, 4.19], [6.92, 1.09, 6.7], [4.65, 4.17, 2.22], [6.54, 4.41, 10.45], [1.04, 3.7, 2.76], [5.14, 3.67, 7.11], [8.65, 9.08, 6.6], [8.12, 7.64, 10.34], [4.51, 9.1, 2.72], [0.4, 7.66, 0.87], [3.46, 1.17, 8.36]], "Zn": [[5.91, 6.61, 4.7], [2.71, 4.71, 5.29], [3.61, 6.62, 10.72], [2.56, 8.72, 8.34], [9.47, 5.78, 3.19]]}}, "density": {"method": "The volume that VASP's r²SCAN+rVV10 gave after the learned potential's quench.", "known_error": "It was 4% from the measured density (root mean square) in 45 oxide glasses and dense films.", "g_per_cm3": 5.72}, "thermal_conductivity": {"method": "Calculated by the harmonic theory of Allen and Feldman, in r²SCAN+rVV10 without spin, by our plane-wave PAW DFT code. That relaxed the cell's atoms again at its volume, to 0.003 eV/Å, and found its force constants by perturbation theory, at 500 eV and Γ. They were interpolated to 4×4×4 wavevectors, with the long-ranged forces of the Born charges. A mode's diffusivity sums its couplings to the others by the heat flux, and we gave that sum's delta function a Gaussian's standard deviation of 1.2 meV, which is four spacings of the lower half of the modes. The modes have Bose–Einstein statistics, and the structure is frozen at every temperature. Anharmonicity, the long free paths of sound waves, any electrons' heat and a film's interfaces are left out.", "known_error": "It usually reads low, and it failed its check on films. For about 55 bulk oxide glasses at room temperature, it gave a median 0.8 of the measured value, and 0.65 to 1.1 for eight in ten. About a quarter of those were measured as diffusivities, which we multiplied by our own heat capacities. For 19 oxide and nitride films the median was 0.8 too, but that range was 0.5 to 1.6, and it predicted the changes between one laboratory's films no better than assuming none. In–Zn and In–Ga–Zn oxides read 0.45 to 0.75, and no oxide of Hf or Zr could be checked. Other temperatures are nearly unchecked, and the cold values can be much lower still, as Si₃N₄'s was at 100 K.", "at_300_k_w_per_m_k": 0.787, "along_x_y_and_z_at_300_k_w_per_m_k": [0.752, 0.765, 0.846], "by_temperature_w_per_m_k": {"100 K": 0.401, "150 K": 0.548, "200 K": 0.655, "250 K": 0.732, "300 K": 0.787, "400 K": 0.857, "500 K": 0.895, "600 K": 0.919}}, "dielectric_response": {"method": "Perturbation theory in r²SCAN+rVV10 by our DFT code, on a shifted 2×2×2 mesh, with the ions' part from the harmonic modes at Γ. One soft mode can dominate that part in a cell.", "known_error": "These weren't themselves checked against measurements. In 356 oxide cells both constants were a median 2% above those of a method in VASP, whose static constant erred by about 25% against measured oxides. That one was 1.6 to 1.8 times too high for five of nine films with much La or Zr, and only 0.4 to 0.6 of the four highest measured constants, those of Nb₂O₅, SrTa₂O₆, LaLuO₃ and a bismuth borate.", "electronic_dielectric_constant": 3.9, "static_dielectric_constant": 12.8, "mean_born_charges_e": {"Al": 2.88, "In": 3.26, "O": -2.01, "Sn": 3.96, "Zn": 2.2}}, "run_times": ["r²SCAN+rVV10 relaxation, perturbation theory with a field and Allen–Feldman sums in our DFT code (103 atoms): 781 s on 16 vCPUs (AMD EPYC)."]}